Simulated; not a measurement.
{"formula": "La3MgAlS7", "space_group": "P6_3", "property": "point defect", "of": {"defect": "Mg on Al's site"}, "method": {"name": "HSE06 supercell at one k-point, with the atoms held where r²SCAN left them after a search in PBEsol, and corrected for its size", "program": "VASP 6.6.1, with our DFT code for the band gap and the permittivities, and pydefect 0.10.1 for the correction"}, "notes": ["Charges from +3 to −1 were calculated, in a supercell of 48 atoms whose images lie 10.3 Å apart. There, at one mean-value k-point, away from Γ, VASP relaxed 15 defect structures with PBEsol, and then, with r²SCAN, the best at each charge that the defect held. A relaxation stops, often at its first step in the second functional, once it is predicted to gain under 4 meV more in the first or 8 meV in the second, and that gain is counted. One that runs out of steps may have up to 50 meV left. The size correction (after Kumagai and Oba) uses a static permittivity of 15.4 to 20.0 by axis.", "This Mg has no valence electron left to give once the defect's charge is −1, so at +1 the further holes are on the host's atoms. Only the nearest neighbours are listed, so longer bonds may be left out.", "The remaining notes are on the crystal's structure and ground state.", "The gap in r²SCAN is typically 20 to 30% too narrow, by our tests."], "caution": "Some of these results are doubtful; see the notes after them.", "values": {"host_band_gap_eV": 3.37, "stable_charges": [1, -1], "transition_levels": [{"charges": "+1/-1", "above_valence_band_eV": 0.6, "below_conduction_band_eV": 2.77}]}, "structure": {"cell": {"a": 10.251, "c": 6.116}, "sites": [["La", "6c", 0.1396, 0.376, 0], ["Mg", "2a", 0, 0, 0.2909], ["Al", "2b", "1/3", "2/3", 0.4201], ["S", "2b", "1/3", "2/3", 0.7834], ["S", "6c", 0.0886, 0.234, 0.5473], ["S", "6c", 0.1031, 0.5833, 0.2743]], "relaxed_in": "r²SCAN", "starting_structure": "a calculated one from the Materials Project"}, "ground_state": {"method": "r²SCAN", "program": "our DFT code", "energy_above_hull_meV_per_atom": 0, "magnetic_order": "none"}, "notes_on_the_results": {"notes": ["VASP then ran HSE06 on three of the defect's structures and on the perfect cell, with the atoms held. Those are the states that were stable in r²SCAN or might become so, and the hybrid hasn't tested any other charge. The valence-band top is the perfect cell's highest level, moved by r²SCAN's step from its k-point to the true top, and the gap of 3.4 eV is HSE06's by our DFT code.", "As the Fermi level rises through the gap, the defect's charge goes from +1 to −1. (+1/−1) lies 0.60 eV above the valence-band top and 2.77 eV below the conduction-band bottom. It takes more than one electron at once (negative U), and there the charge 0 lies 0.36 eV higher.", "Counting from the valence-band top, the study from r²SCAN's energies, in the same gap, has (+1/−1) at 0.51 eV.", "At a charge of −1, it has 4 S at 2.34 to 2.42 Å, where Al had 4 S at 2.22 to 2.25 Å. At a charge of +1, it has 4 S at 2.36 to 2.55 Å, where Al had 4 S at 2.22 to 2.25 Å (of which 1 S is now 3.20 Å away), and lies 1.2 Å off the site, and one S atom has moved 1.2 Å off its site, and two S have formed a bond of 2.09 Å.", "Much of the conduction-band bottom lies on La, whose 4f levels r²SCAN misplaces, so the defect's levels are less sure than usual.", "HSE06 often makes so wide a gap too narrow, by a few tenths of an eV or, in the widest, by over 2 eV, so levels may lie further from one edge or both than is given, and one just inside the true gap may be missed."], "on_the_method": {"known_error": "This sort of defect wasn't checked systematically, but donors' levels deeper than 0.1 eV were 0.3 eV from measured ones on average, and anion vacancies' 0.5 eV."}}, "run_times": {"this_property": ["Our DFT code, r²SCAN single point (24 atoms, 36 k-points): 25 s on 4 vCPUs (Intel Xeon).", "Our DFT code, HSE06 single point with band energies (24 atoms, 36 k-points, bands at 1 k-point): 2.5 min on 32 vCPUs (Intel Xeon).", "Our DFT code, r²SCAN single point with band energies (24 atoms, 45 k-points, bands at 4 k-points): 27 s on 4 vCPUs (Intel Xeon).", "Our DFT code, r²SCAN DFPT Γ-point phonons, permittivity and Born charges with their ground state (24 atoms, 36 k-points, further k-points of its own for the field's response): 2.2 min on 16 vCPUs (AMD EPYC).", "pydefect, finite-size charge corrections, 22 runs: 1 to 3 s each on 4 vCPUs, summing to 46 s.", "Its runs, timed or not, include those on the perfect crystal, and the semilocal search for the defect's structures."]}}